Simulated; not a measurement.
{"formula": "Co6OF11", "space_group": "P1", "property": "spontaneous polarisation and its reversal", "method": {"name": "r²SCAN+U (U = 2.3 eV on Co), with a search for a non-polar structure from which the Berry phase could be followed, at 0 K", "program": "The DFT code, with our own scripts for that search", "known_error": "The error of these figures isn't known, since our tests against measurement counted no such run."}, "notes": ["References were sought only in the crystal's primitive cell. An antipolar order that needs a larger cell wasn't tried, and could lie far lower, even below the crystal.", "The search can miss a real ferroelectric, as in our tests it did NaNO₂, which reverses by turning its groups.", "The remaining notes are on the crystal's structure and ground state.", "In our tests on five chlorides and bromides, the gap in r²SCAN with a U was up to 1.5 eV too narrow. We have tested no fluoride, whose gap may be several eV too narrow.", "r²SCAN+U can choose the wrong magnetic order, or give one to a crystal that really has none."], "caution": "Some of these results are doubtful; see the notes after them.", "values": {"spontaneous_polarisation_μC_per_cm2": null, "switching_barrier_upper_bound_meV_per_atom": null, "polar_well_depth_upper_bound_meV_per_atom": null, "ideal_switching_field_upper_bound_MV_per_cm": null}, "structure": {"cell": {"a": 4.659, "b": 5.642, "c": 7.865, "alpha": 87.69, "beta": 89.33, "gamma": 89.05}, "sites": [["Co", "1a", 0, 0, 0], ["Co", "1a", 0.0009, 0.3345, 0.6677], ["Co", "1a", 0.029, 0.6471, 0.3236], ["Co", "1a", 0.4855, 0.503, 0.0097], ["Co", "1a", 0.4949, 0.1737, 0.3315], ["Co", "1a", 0.5107, 0.8301, 0.6622], ["O", "1a", 0.2929, 0.4661, 0.2368], ["F", "1a", 0.1916, 0.6385, 0.5639], ["F", "1a", 0.196, 0.9586, 0.2349], ["F", "1a", 0.1977, 0.2958, 0.8977], ["F", "1a", 0.3056, 0.8001, 0.8964], ["F", "1a", 0.3124, 0.1317, 0.5656], ["F", "1a", 0.6932, 0.5335, 0.7737], ["F", "1a", 0.6953, 0.201, 0.1007], ["F", "1a", 0.7159, 0.8629, 0.4258], ["F", "1a", 0.8032, 0.702, 0.1055], ["F", "1a", 0.8006, 0.3778, 0.4361], ["F", "1a", 0.8082, 0.0337, 0.7655]], "relaxed_in": "r²SCAN+U (U = 2.3 eV on Co)", "starting_structure": "a calculated one from the Alexandria database"}, "ground_state": {"method": "r²SCAN+U", "program": "dft", "energy_above_hull_meV_per_atom": 24, "magnetic_order": "ferrimagnetic", "kind_of_order_is_decided_in_this_method": false}, "notes_on_the_results": {"notes": ["This run failed a check, so its figures are only in these notes, as calculated, and aren't given as values. The non-polar structure that was found is so distant that, without a firm path to it, it says little of the polar well.", "No polarisation or barrier is given. The reference is a non-polar structure halfway to the reversed crystal, but its moments aren't the crystal's. Each atom is taken straight to a nearby place of its kind in the reversed copy, so routes on which a group turns far, and most on which layers slide, aren't tried.", "Relaxed with its symmetry held, the reference has space group P-1, and came out 229 meV per atom above the crystal.", "With its own axes and origin, it has a = 4.011 Å, b = 6.132 Å, c = 8.531 Å, alpha = 88.98°, beta = 85.29° and gamma = 77.45°, with Co at 1a (0, 0, 0), Co at 1e (0.5, 0.5, 0), Co at 2i (0.1009, 0.7379, 0.3455), Co at 2i (0.4649, 0.1618, 0.3054), O at 1b (0, 0, 0.5), F at 1g (0, 0.5, 0.5), F at 2i (0.0129, 0.083, 0.2308), F at 2i (0.0351, 0.6839, 0.0991), F at 2i (0.4349, 0.1619, 0.6591), F at 2i (0.479, 0.4684, 0.2605) and F at 2i (0.4948, 0.8217, 0.9397).", "The search found only far references, which take a large shear, or a shift of over 1.2 Å for some atom or 0.56 Å as a root mean square. A real crystal may well not switch by so long a route.", "With a U this crystal's electrons have several states, which weren't searched again in the reference. That could therefore lie lower, so its energy, the well's depth and the field aren't given as values. Where a reference slides back into the crystal, it is relaxed again from a symmetric filling of the orbitals, which can leave it tens of meV per atom too high."]}, "run_times": {"this_property": ["r²SCAN+U relaxation, 2 runs (18 atoms, 48 k-points, spin-polarised): 44 s (2 steps) and 2.0 min (13 steps) on 16 vCPUs (Intel Xeon).", "r²SCAN+U single point (18 atoms, 192 k-points, spin-polarised): 55 s on 16 vCPUs (AMD EPYC).", "r²SCAN+U single point with band energies, 2 runs (18 atoms, 192 k-points, spin-polarised): 3.1 min (bands at 36 k-points) and 3.3 min (bands at 172 k-points) on 16 vCPUs (Intel Xeon).", "Together these used 2.7 vCPU-hours."]}}